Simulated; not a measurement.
{"step": "SiH3SiH2* → SiH3* + SiH2*", "face": "TaSi₂(10-12)", "about": "Part of a network of reactions for the thermal atomic layer deposition of TaSi2 on itself. The slab was cut from the crystal at rev-vdW-DF2's lattice (a = 4.800, c = 6.586 Å), and is 7.6 Å thick, with its lowest 52% of atoms held and Si outermost. In rev-vdW-DF2 it had the lowest surface energy of 24 endings of 6 low-index faces that aren't polar, each in its smallest cell, at chemical potentials midway between those of the film's equilibria with its two neighbouring solids. In rev-vdW-DF2's tests of this slab with Cl, CO and an adatom, a finer k-mesh than the energies' moved an energy of adsorption by up to 0.009 eV (0.6%), a wider cell (where the site was the same) by 0.01 eV (0.7%), and more held layers by 0.06 eV (3.8%), where the percentages are of those energies' mean size.", "method": "Plane-wave PAW DFT in our DFT code. rev-vdW-DF2 made the structures and vibrations, from starts that learned potentials proposed, and r²SCAN+rVV10, optB88-vdW and RPBE are single points on those structures. optB88-vdW is close kin to rev-vdW-DF2, so their agreement shows little, and RPBE has no dispersion, so it binds large fragments too weakly. A star marks what is adsorbed. Each fragment is alone in its cell on a clean face, where a film that grows is crowded and rough. Energies are electronic, with no zero-point energy unless they say so. The slab is Ta27Si60, with its lowest 45 atoms held, in a cell of 1.53 nm² by 22.5 Å, with a dipole correction. Its k-mesh is 2×2 shifted for structures and 3×3 shifted for energies, which are extrapolated from a Gaussian smearing of 0.2 eV. Each energy had a search for lower electronic states. rev-vdW-DF2's also tested for a magnet, and the other methods have spin only where it found one. Wavenumbers are with the slab held still, so by the reduced mass the stretch of a bond to one of its atoms is too low, by up to about half where that atom is much the lighter. Reactants and products are each at their lowest found, and apart, from runs that aren't among those timed here. Atoms count as bonded within 1.22 times the sum of their covalent radii plus 0.1 Å, and hollows of different stacking aren't told apart.", "search": "The learned potential PET-MAD began 18 scans and 40 guesses with the bonds half made, and refined the lowest, which it also tried at 24 other places. Another learned potential climbed from 32 copies of the lowest tops. DFT tried 2 of the lowest paths, and a lower one may exist. Moves between sites and conformers are taken to be faster than the step. One calculator jumped between all these structures, which is the likely cause of any warning on its trajectory's energy.", "known_errors": ["Against 15 barriers of small molecules on Ru, Rh, Ir and NiAl, derived from measurements (three are those of functionals that match molecular beams, one of them RPBE), the mean absolute error was 0.41 eV (46% of the mean size) in rev-vdW-DF2, 0.50 (55%) in r²SCAN+rVV10, 0.35 (39%) in optB88-vdW and 0.16 (18%) in RPBE. On average rev-vdW-DF2 put the 7 from the gas 0.56 eV (77%) too low, the 5 splittings on the surface 0.29 eV (31%) too low and the 3 recombinations 0.28 eV (22%) too high. In rev-vdW-DF2, 29 differences between them of over 0.2 eV (0.87 on average) were 58% off, and 86% had the right sign. So rev-vdW-DF2 missed our pass mark (0.2 eV and 25%, with differences under 50% off and 85% right in sign). RPBE met it. Trends between faces are barely tested. No measured case had a halogen, a precursor or a large ligand, or was on Mo or a silicide.", "A random 162 steps were searched again on PET-MAD alone, about three times as hard and from another seed. In rev-vdW-DF2 its top was over 0.1 eV lower (about 14% of a typical barrier) in 24, and that much higher in 11. Only 10 of the lower ones were converged saddles that lead to the products, and those were at most 0.5 eV lower.", "As a test of the program alone, VASP made r²SCAN+rVV10 single points on the same structures for 1099 steps of smaller fragments without spin. Its barriers differed from our DFT code's by a mean 0.004 eV (0.6% of their mean size), and by at most 0.03."], "outcome": "On the lowest proposed path DFT couldn't converge this step's saddle, so the barrier is only an estimate, which may be too high or too low. The top is no stationary point: DFT relaxed it with its reacting coordinates held where PET-MAD's path was highest, and with springs on any other bond within the adsorbate that was about to part. ", "reaction_energy_eV": {"rev-vdW-DF2": -0.34, "r²SCAN+rVV10": -0.31, "optB88-vdW": -0.48, "RPBE": -0.31, "range": "0.17 eV, 47% of their mean size (0.17 eV without RPBE)", "signs": "agree"}, "in_rev-vdW-DF2": {"apart": {"SiH3SiH2*": "Si to 2 Si and 1 Ta; H to 1 Ta (×3); Si to 2 Si and 2 Ta", "SiH2*": "Si to 2 Si and 2 Ta; H to 1 Ta", "SiH3*": "Si to 1 Si and 1 Ta; H to 1 Ta"}, "at_the_top": {"bonds_to_the_slab_Å": {"Si1–Si(s)": [2.3, 2.38], "Si1–Ta(s)": [2.72], "H2–Ta(s)": [1.94], "Si4–Ta(s)": [2.55, 2.6], "Si4–Si(s)": [2.58], "H5–Ta(s)": [1.87], "H7–Ta(s)": [1.89]}, "own_bonds_Å": {"Si1–H2": 1.67, "Si1–H3": 1.5, "Si1–Si4": 2.93, "Si4–H5": 1.77, "Si4–H6": 1.49, "Si4–H7": 1.7}, "bader_charge_e": -0.73, "bader_charges_e": {"Si1": 0.87, "H2": -0.58, "H3": -0.6, "Si4": 1.22, "H5": -0.48, "H6": -0.6, "H7": -0.56}, "work_function_eV": {"clean": 4.94, "with_it": 4.6}, "d_band_centre_of_the_bonded_atoms_when_clean_eV": 0.61, "largest_move_of_a_slab_atom_Å": 0.2, "wavenumbers_cm-1": "101i 174 185 261 303 321 451 467 486 519 537 551 663 842 1176 1235 1398 1497 1547 2116 2149", "structure_Å": "Si1 0.00 0.00 1.20; H2 -1.35 -0.84 0.68; H3 -0.49 0.00 2.61; Si4 2.62 1.30 1.01; H5 2.10 2.96 0.67; H6 2.60 1.52 2.49; H7 3.64 -0.05 1.16; Ta(s) -0.87 -0.97 -1.19; Si(s) -0.04 1.69 -0.36; Si(s) 1.45 -1.51 0.05; Ta(s) 2.38 2.63 -1.15; Ta(s) 3.76 -0.28 -0.71; Si(s) 4.84 2.19 0.07"}}, "run_times": ["a search for a fragment's poses with the learned potential PET-MAD (94 atoms): 172 s on 16 vCPUs (AMD EPYC).", "a search for a step's saddles with the learned potential PET-MAD (94 atoms): 1,208 s on 16 vCPUs (AMD EPYC).", "rev-vdW-DF2 search for a saddle and its ends in our DFT code, with the learned potential PET-MAD choosing the steps (94 atoms): 4,879 s on 16 vCPUs (AMD EPYC).", "rev-vdW-DF2 relaxation of a slab in our DFT code (87 atoms): 36 s on 16 vCPUs (AMD EPYC).", "rev-vdW-DF2 single point on a slab in our DFT code, with a search for lower electronic states, 3 runs (87 to 94 atoms): 24 to 328 s each on 16 vCPUs (AMD EPYC).", "r²SCAN+rVV10 single point on a slab in our DFT code, with a search for lower electronic states, 2 runs (87 to 94 atoms): 109 to 195 s each on 16 vCPUs (AMD EPYC).", "optB88-vdW single point on a slab in our DFT code, with a search for lower electronic states, 2 runs (87 to 94 atoms): 45 to 66 s each on 16 vCPUs (AMD EPYC).", "RPBE single point on a slab in our DFT code, with a search for lower electronic states, 2 runs (87 to 94 atoms): 39 to 67 s each on 16 vCPUs (AMD EPYC).", "searches for saddles and their ends with a learned potential, and not DFT (94 atoms): 7 s on one shared H100.", "rev-vdW-DF2 force constants of an adsorbate by finite differences in our DFT code, 2 runs (94 atoms): 390 to 477 s each on 16 vCPUs (AMD EPYC)."]}